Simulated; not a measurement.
{"property": "capture of carriers at a defect's level", "host": "crystalline InGaZnO₄, with Ga and Zn ordered in rows", "formula": "InGaZnO4", "space_group": "P2/m", "defect": "Sn on a site of Ga next to a vacancy of O", "symbol": "Sn_Ga–v_O", "level": "(+2/+1)", "lies_on": "site 1 of O's 4 kinds (2 Ga and 2 Zn at a mean 1.99 Å in the crystal)", "series": ["Capture at the levels of Sn_Ga–v_O in crystalline InGaZnO₄, with Ga and Zn ordered in rows", "Capture at the (+2/+1) level of Sn_Ga in crystalline InGaZnO₄, with Ga and Zn ordered in rows, alone and with a neighbouring defect", "Capture at the (+2/+1) level of v_O in crystalline InGaZnO₄, with Ga and Zn ordered in rows, alone and with a neighbouring defect"], "method": "Every value is calculated by DFT, and not measured, in our plane-wave PAW DFT code. Each is under its method's name: the screened hybrid HSE06; DD-r²SCAN, which is r²SCAN with a share of 1/ε∞ = 0.247 of unscreened exact exchange; the middle-range hybrid HISS; or plain r²SCAN, whose gap is too narrow. The cell has 168 sites, on r²SCAN's lattice, with one mean-value k-point and smooth cutoffs centred on 510 eV (HSE06 and HISS) and 540 eV (DD-r²SCAN and r²SCAN). Each charge's start came from a search of many sites, shapes and spins in r²SCAN and HSE06, on an earlier build. HSE06 relaxed those starts. To find two states that a downhill path joins, one charge's structure is then given the other charge and relaxed. Each method relaxed both states at those spins, and followed each along the line through the minima, with closed shells kept unpolarised. Lower electronic states were searched for at both minima's structures, and not at the other points. The points take a looser SCF tolerance than the default, which moved a test's energy by under 0.2 meV. Where the carrier leaves its orbital on the defect, the difference of the two curves is extended as a straight line. Levels have Kumagai and Oba's correction (Phys. Rev. B 89, 195205), and count from that method's own band edges. The ions beyond the cell are added, as a second vibration that a point charge displaces, to the relaxation energies, Huang–Rhys factors, light, barriers and cross-sections. Cross-sections follow Alkauskas, Yan and Van de Walle (Phys. Rev. B 90, 075202), on each method's anharmonic curves. All take HSE06's electron–phonon coupling with the bands within 26 meV of the edge, uncorrected for the cell's charge, and a point charge's Sommerfeld factor at HSE06's harmonic mean mass. That analysis is by our own code. There is no spin–orbit coupling, dispersion term, vibrational entropy or narrowing of the gap by vibrations.", "lab_check": {"result": "This kind missed most of the marks that were set before it was compared with measurements. Only its levels passed. The figures are HSE06's, mostly for Si, Ge and GaN, and no gate oxide or silicon nitride was checked.", "levels": "Passed in HSE06 and DD-r²SCAN, and missed in the other two. 55 of 57 were found, and missed by 0.13 eV on average (10% of the gap), and by up to 0.67. DD-r²SCAN's missed by 0.13, HISS's by 0.18 and r²SCAN's by 0.28. Differences within a host missed by 0.14 eV, which is 90% of their mean size, though those over 0.2 eV had the right sign in 93% of pairs. The only three in oxides (Ga₂O₃ and ZnO) were all about 0.4 eV too shallow (34 to 71% of their depth). HSE06's gaps of GaN and AlN are 8% too narrow, and the other hybrids' 5 to 16% too wide. Oxides' gaps may be further off.", "relaxation_energies": "Missed. 20 were too large by 0.17 eV on average (53% of the measured mean), as an offset and not a factor, and the other hybrids' were larger still. In GaN about 0.07 eV of that comes from how the measured ones are defined. Changes within a host were good to 28%, and those over 0.1 eV had the right sign in 96% of pairs. Ten phonon energies were 37% too low, largely as they leave out the ions beyond the cell.", "light": "Missed. All 16 energies were too low, by 0.45 eV on average (17%; DD-r²SCAN's missed by 12% and HISS's by 11%) and by up to 1.3 in ZnO, though changes over 0.2 eV within a host all had the right sign. Ten widths in GaN were within 11% on average, but their order was unreliable.", "cross_sections": "Missed badly. 30 of 44 got a value. The 16 that release under three times their relaxation energy were off by a median factor of 10, and by up to 10⁵. The other 14 were off by a median factor of about 6,000, and by up to 10¹⁰ or more, nearly all too low, as were all 7 at attractive centres.", "barriers": "Missed. The cross-sections' own had a value for only 11, which missed by 0.02 eV on average, or as much as their size. Of the 16 classical barriers on the curves, 8 were under 0.1 eV, and the rest were 0.12 to 2.3 eV. So a high barrier or a small cross-section here doesn't show that the real capture is slow."}, "known_error": "A random sample, of 69 levels of 25 defects, was repeated in HSE06 in a cell about twice as large, at one k-point. In gaps over 2 eV the levels moved by 0.3% of the gap on average, the relaxation energies by 1.5% of their mean and the barriers by 5% of theirs. In narrower gaps those were 1.3%, 7% and 27%, the last mostly in a few cases. Cross-sections typically moved under twofold, but at worst by over 10⁵ (in Ge). By the later, fuller set of those repeats, about one in nine distances between the minima, and one in seven Huang–Rhys factors, moved by 10% or more. Searching 26 crossings in all coordinates changed their barriers by about 20% of their mean, and lowered 5 by over 0.1 eV. In a small cell, VASP's HSE06 repeated 172 sums of the two relaxation energies to 0.3% of their mean in the wider gaps, and to 0.5% in the narrower. In one more it ended in another electronic state, and was 55% higher. A barrier that rests on an extended curve is rough. Searching 61 defects again, with three times the random moves, found a lower state at 7 of their 183 stable charges (4%).", "definitions": "Q is the mass-weighted distance along the straight line from the higher charge's minimum (x = 0) to the lower's (x = 1). A charge's relaxation energy is its energy at the other's structure above its own minimum. Its phonon energy is from the cell's curvature along Q about that minimum, and its Huang–Rhys factor counts the phonons in its relaxation. A barrier on the curves is the least classical energy at which the two states meet, with the carrier at its band's edge. Tunnelling or a crossing off the line can make a real activation energy far lower, and a repulsive centre's field adds to it. Marcus's is (released − λ)²/4λ, for the mean relaxation energy λ, where the two are within twofold. A capture is inverted if it releases more than the final charge's relaxation energy. Light's energies are vertical ones, between the level and that band's edge. They're given where they lie in the gap and both charges keep the carrier on the defect, and don't show that it glows. A width is at half height, for a Gaussian. It takes one vibration along the line for all those in the cell, and so is narrower than they would give wherever soft and stiff ones both take part. A cross-section is for direct capture by many phonons alone, into one final structure, and is the coefficient over √(3kT/m), with the density-of-states mass. It leaves out capture through excited or hydrogen-like states, other vibrations, Auger capture and light, so a real one can be far larger. The carrier is taken to be in its band, though many oxides trap holes by themselves. A host's atom between the sites, with an empty site beside it, has sometimes just swung aside by about 1 Å, with its bonds whole. A small v is a vacancy.", "notes_with_values_in_HSE06_unless_they_name_another_method": ["Some of these results are doubtful; see the notes after them."], "band_gap_eV": {"HSE06": 3.02, "DD-r²SCAN": 4.08, "HISS": 4.04, "r²SCAN": 1.79}, "level_above_valence_band_eV": {"HSE06": 1.0, "DD-r²SCAN": 1.64, "HISS": 1.63, "r²SCAN": 0.13}, "distance_between_the_minima_u½Å": {"HSE06": 3.88, "DD-r²SCAN": 3.99, "HISS": 4.1, "r²SCAN": 3.68}, "longest_move_of_an_atom_Å": {"HSE06": 0.23, "DD-r²SCAN": 0.24, "HISS": 0.25, "r²SCAN": 0.21}, "part_of_each_relaxation_energy_from_ions_beyond_the_cell_eV": 0.26, "states": [{"charge": 2, "net_spin_μB": 1, "structure_in_HSE06": "One Sn lies on a 5-fold site of Ga, with 4 O at 2.00 to 2.13 Å. A 4-fold site of O is empty, 1.76 Å from the Sn.", "relaxation_is_a_rough_one_from_an_extended_curve_in": "r²SCAN", "relaxation_energy_eV": {"HSE06": 0.98, "DD-r²SCAN": 1.07, "HISS": 1.15, "r²SCAN": 0.79}, "phonon_energy_meV": {"HSE06": 20, "DD-r²SCAN": 21, "HISS": 21, "r²SCAN": 18}, "Huang_Rhys_factor": {"HSE06": 40.0, "DD-r²SCAN": 43.0, "HISS": 46.0, "r²SCAN": 32.0}}, {"charge": 1, "net_spin_μB": 0, "structure_in_HSE06": "One Sn lies 0.35 Å from a 5-fold site of Ga, with 4 O at 2.06 to 2.26 Å. A 4-fold site of O is empty, 1.54 Å from the Sn.", "relaxation_energy_eV": {"HSE06": 1.06, "DD-r²SCAN": 1.13, "HISS": 1.21, "r²SCAN": 0.91}, "phonon_energy_meV": {"HSE06": 22, "DD-r²SCAN": 23, "HISS": 23, "r²SCAN": 21}, "Huang_Rhys_factor": {"HSE06": 39.0, "DD-r²SCAN": 42.0, "HISS": 45.0, "r²SCAN": 34.0}}], "electron_capture": {"reaction": "Sn_Ga–v_O(+2) + e⁻ → Sn_Ga–v_O(+1)", "centre": "attractive", "energy_released_eV": {"HSE06": 2.02, "DD-r²SCAN": 2.44, "HISS": 2.42, "r²SCAN": 1.66}, "Marcus's_barrier_eV": {"HSE06": 0.25, "DD-r²SCAN": 0.41, "HISS": 0.32, "r²SCAN": 0.19}, "emitted_light_eV": {"HSE06": 0.96, "DD-r²SCAN": 1.31, "HISS": 1.2, "r²SCAN": 0.75}, "its_width_at_0_K_eV": {"HSE06": 0.43, "DD-r²SCAN": 0.44, "HISS": 0.45, "r²SCAN": 0.41}, "absorbed_light_that_frees_the_carrier_eV": {"HSE06": 3.0, "DD-r²SCAN": 3.51, "HISS": 3.57}, "doubts_on_the_cross_section": "An attractive centre often captures much faster through its hydrogen-like states.", "direct_multiphonon_cross_section_at_300_K_cm²": {"HSE06": 2.9e-15, "DD-r²SCAN": 2.4e-17, "HISS": 2.3e-16, "r²SCAN": 2.6e-14}, "its_range_among_the_hybrids_in_decades": 2.1, "in_HSE06": {"coupling_eV_per_u½Å": 0.086, "coupling_taken_at": "Sn_Ga–v_O(+1)", "Sommerfeld_factor_at_300_K": 14.0, "coefficient_at_300_K_cm³_per_s": 6.9e-08, "cross_section_cm²": {"150 K": 7.4e-16, "450 K": 8.9e-15}, "its_activation_energy_near_300_K_eV": 0.07}}, "hole_capture": {"reaction": "Sn_Ga–v_O(+1) + h⁺ → Sn_Ga–v_O(+2)", "centre": "repulsive", "energy_released_eV": {"HSE06": 1.0, "DD-r²SCAN": 1.64, "HISS": 1.63, "r²SCAN": 0.13}, "barrier_on_the_curves_eV": {"HSE06": 0.0, "DD-r²SCAN": 0.09, "HISS": 0.06}, "Marcus's_barrier_eV": {"HSE06": 0.0, "DD-r²SCAN": 0.07, "HISS": 0.04, "r²SCAN": 0.15}, "emitted_light_eV": {"DD-r²SCAN": 0.57, "HISS": 0.47}, "its_width_at_0_K_eV": {"DD-r²SCAN": 0.43}, "absorbed_light_that_frees_the_carrier_eV": {"HSE06": 2.06, "DD-r²SCAN": 2.78, "HISS": 2.84, "r²SCAN": 1.04}, "doubts_on_the_cross_section": "The coupling along the line is very weak, as it is where symmetry forbids it, so other vibrations, or a band just past the edge, may carry the capture.", "direct_multiphonon_cross_section_at_300_K_cm²": {"HSE06": 7.4e-20, "DD-r²SCAN": 6.4e-21, "HISS": 1.6e-20, "r²SCAN": 1.3e-22}, "its_range_among_the_hybrids_in_decades": 1.1, "in_HSE06": {"coupling_eV_per_u½Å": 0.0015, "coupling_taken_at": "Sn_Ga–v_O(+2)", "Sommerfeld_factor_at_300_K": 0.00055, "coefficient_at_300_K_cm³_per_s": 6e-13, "cross_section_cm²": {"150 K": 8.9e-21, "450 K": 1.8e-19}, "its_activation_energy_near_300_K_eV": 0.06}}, "agreement_between_methods": {"the_level_lies": {"in the gap's lower half": "HSE06, DD-r²SCAN, HISS and r²SCAN"}, "the_lower_barrier_on_the_curves_is": {"the hole's": "HSE06, DD-r²SCAN and HISS", "neither, within 0.05 eV or both too high": "r²SCAN"}, "the_electron's_capture_is": {"inverted": "HSE06, DD-r²SCAN, HISS and r²SCAN"}, "the_hole's_capture_is": {"inverted": "HSE06, DD-r²SCAN and HISS", "not inverted": "r²SCAN"}, "range_of_λ_among_the_hybrids_as_percent_of_its_mean": 15}, "atoms_in_HSE06": {"orbital_that_takes_the_carrier": "By Löwdin's projections at x = 0.5 and one k-point, which can make like atoms differ, it has 39% on Sn1 (mostly p), 10% on O4 (mostly p) and 10% on O3 (mostly p), and 3% on the half of the atoms that is furthest from the defect.", "bonds_and_near_distances_that_change_most_Å_from_+2_to_+1": ["Zn2–Sn1 3.379 → 3.006", "Zn1–Sn1 3.366 → 3.018", "Zn2–Zn1 3.626 → 3.323", "Sn1–O4 2.132 → 2.256", "Zn4–O4 2.095 → 2.019", "Zn3–O4 2.097 → 2.022", "O3–Sn1 2.017 → 2.085", "Zn2–O6 2.194 → 2.255", "In1–O3 2.244 → 2.184"], "shortest_distances_between_a_vacancy's_neighbours_Å": ["Zn–Sn 3.37 → 3.02 (3.31 in the perfect crystal)", "Zn–Sn 3.38 → 3.01 (3.31 in the perfect crystal)", "Ga–Sn 3.27 → 3.18 (3.08 in the perfect crystal)", "Zn–Ga 3.49 → 3.43 (3.19 in the perfect crystal)", "Ga–Zn 3.49 → 3.43 (3.19 in the perfect crystal)", "Zn–Zn 3.63 → 3.32 (3.30 in the perfect crystal)"], "columns": "atom | place at x = 0, in Å from the defect's middle | move to x = 1, in Å | moments at x = 0 and 1, in μB | Bader charges likewise", "nearest_atoms": ["Sn1 | -0.75 -0.44 0.16 | 0.20 0.12 0.02 | 0.38 0.00 | 1.92 1.54", "O1 | -2.50 0.49 -0.07 | 0.07 -0.01 0.01 | 0.03 0.00 | -1.32 -1.33", "O2 | -0.83 -2.42 -0.06 | 0.04 0.08 0.01 | 0.03 0.00 | -1.32 -1.33", "O3 | -0.86 -0.50 2.17 | -0.02 -0.01 0.06 | 0.12 0.00 | -1.29 -1.33", "O4 | -0.72 -0.42 -1.98 | -0.02 -0.01 -0.09 | 0.12 0.00 | -1.30 -1.34", "Zn1 | 2.62 -0.58 0.24 | -0.15 0.08 0.00 | 0.06 0.00 | 1.28 1.23", "Zn2 | 0.80 2.56 0.23 | -0.01 -0.19 0.01 | 0.05 0.00 | 1.28 1.23", "Ga1 | 0.82 0.48 -2.57 | -0.03 -0.02 -0.03 | 0.02 0.00 | 1.94 1.94", "O5 | 2.29 -0.48 -1.93 | 0.00 0.00 -0.08 | 0.02 0.00 | -1.33 -1.33", "O6 | 0.73 2.23 -1.93 | 0.00 0.00 -0.08 | 0.02 0.00 | -1.33 -1.33", "Zn3 | -2.57 0.46 -2.44 | 0.03 -0.01 0.01 | 0.00 0.00 | 1.36 1.36", "Zn4 | -0.89 -2.46 -2.44 | 0.01 0.05 0.01 | 0.00 0.00 | 1.36 1.36", "In1 | -0.87 -2.44 3.30 | -0.01 0.02 -0.01 | 0.01 0.00 | 1.99 1.99"]}, "curves_in_HSE06": {"columns": "x | Q in u½Å | the cell's energy in eV above its own minimum, of Sn_Ga–v_O(+2) | of Sn_Ga–v_O(+1). Brackets mark a point that the curve leaves out, as one charge's electrons are changing their state there or before it, and a dash one that wasn't obtained.", "points": ["-2.16 | -8.37 | 2.433 | –", "-1.48 | -5.72 | 1.350 | (3.424)", "-0.93 | -3.62 | 0.583 | 2.448", "-0.44 | -1.71 | 0.136 | 1.532", "0.00 | 0.00 | 0.000 | 0.799", "0.25 | 0.97 | 0.045 | 0.466", "0.50 | 1.94 | 0.180 | 0.214", "0.75 | 2.91 | 0.405 | 0.055", "1.00 | 3.88 | 0.718 | 0.000", "1.40 | 5.44 | 1.387 | 0.152", "1.79 | 6.96 | (1.960) | 0.615", "2.18 | 8.46 | – | 1.421", "2.57 | 9.95 | – | 2.633"]}, "host_crystal": {"primitive_cell_Å": ["6.6346 0.0248 0.0275", "-1.6479 2.8543 0.0000", "1.6985 0.9806 8.6074"], "supercell_matrix": [[-2, -3, 1], [0, 3, -1], [-1, -3, -1]], "nearest_image_Å": 13.2, "means_over_directions_in_r²SCAN": {"optical_permittivity": 4.05, "static_permittivity": 11.9, "mean_longitudinal_optical_phonon_meV": 70}, "masses_of_one_band_and_valley_in_HSE06": {"electron": {"density_of_states": 0.25, "harmonic_mean": 0.25}, "hole": {"density_of_states": 2.1, "harmonic_mean": 1.7}}}, "notes_on_the_results": {"notes_with_values_in_HSE06_unless_they_name_another_method": ["Sn_Ga–v_O(+2) is never the lowest charge (a negative U), by at least 0.14 eV: +3 and +1 are equal at 1.13 eV from the valence band's edge, though their lowest states and its own aren't all on one kind of site.", "In the search for starts this pair at +2 lay above its separated parts at every Fermi level, so there it isn't bound, and would last only while they can't move."]}, "run_times": ["HSE06 relaxation and search for lower electronic states in our DFT code, 3 runs (167 atoms): 21 to 32 s each on one H200.", "HSE06 in our DFT code: both charges' relaxations, the points of both curves, and the searches for lower electronic states (167 atoms): 188 s on one H200.", "HSE06 relaxation of the perfect supercell, and band edges in the primitive cell, in our DFT code (168 atoms): 20 s on one H200.", "HSE06 electron–phonon couplings with the band edges in our DFT code (167 atoms): 134 s on one H200.", "DD-r²SCAN in our DFT code: both charges' relaxations, the points of both curves, and the searches for lower electronic states (167 atoms): 223 s on one H200.", "DD-r²SCAN relaxation of the perfect supercell, and band edges in the primitive cell, in our DFT code (168 atoms): 27 s on one H200.", "HISS in our DFT code: both charges' relaxations, the points of both curves, and the searches for lower electronic states (167 atoms): 243 s on one H200.", "HISS relaxation of the perfect supercell, and band edges in the primitive cell, in our DFT code (168 atoms): 41 s on one H200.", "r²SCAN in our DFT code: both charges' relaxations, the points of both curves, and the searches for lower electronic states (167 atoms): 734 s on 32 vCPUs (AMD EPYC).", "r²SCAN relaxation of the perfect supercell, and band edges in the primitive cell, in our DFT code (168 atoms): 18 s on 32 vCPUs (AMD EPYC)."]}